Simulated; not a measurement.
{"formula": "CaAu7In2Si2", "space_group": "C2/m", "property": "optical response and colour of a metal", "method": {"name": "r²SCAN", "program": "dft", "known_error": "In our tests on 21 metals, its reflectance near 633 nm missed the measured one by 4 percentage points in the median, but by 19 to 28 in copper, TiN and AuAl₂, and in an earlier test by 38 in VN."}, "notes": ["The spectrum is that of independent particles, without local fields or spin–orbit coupling. The free electrons' damping isn't calculated, but taken as 0.1 eV. The transitions between bands are smeared by 0.1 eV, and their lifetimes, which would smooth peaks and dips, are left out.", "A reflectance is a flat surface's at normal incidence, and the colour is that of its mirror reflection in daylight. They and ε are means over polarisations. The film is free-standing and has that mean ε, and the sunlight is AM1.5G. The sphere is far smaller than the wavelength, and a value for a range is a mean over photon energy.", "r²SCAN puts the filled d bands of Au too high, so any transitions from them begin too low, in a true metal by some tenths of an eV.", "The lowest plasmon is taken as the first energy at which ε₁ rises through zero with an ε₂ under 2, or under 5 if that zero is sharp. The strongest peak of energy loss can lie far higher. Over 8 eV ε₁ often grazes zero, so the plasmon can be many eV wide, and another zero could have counted. Its energy hasn't been tested against measurement."], "values": {"unscreened_plasma_energy_of_free_electrons_eV": 4.63, "least_unscreened_plasma_energy_over_polarisations_eV": 4.08, "polarisation_of_plasmon_and_onset": "in the direction in which the crystal conducts best", "lowest_plasmon_eV": 10.57, "interband_onset_eV": null, "reflectance_percent": {"450 nm": 58, "550 nm": 63, "633 nm": 65, "650 nm": 66}, "permittivity_at_633_nm": {"ε1": -11, "ε2": 19}, "interband_ε2": {"0.5 eV": 70, "0.75 eV": 42, "1 eV": 35, "1.25 eV": 30, "1.5 eV": 29, "2 eV": 18, "3 eV": 9.9, "5 eV": 5.0}, "plasmonic_quality_−ε1/ε2_at_633_nm": 0.57, "colour_CIELAB": {"L*": 83, "a*": 1, "b*": 4, "C*": 4}, "sunlight_absorbed_by_an_opaque_piece_percent": 35, "daylight_through_a_10_nm_film_percent": 26, "width_of_hyperbolic_range_eV": 0.0, "absorption_of_a_small_sphere_in_water_um2_per_um3": {"400 to 700 nm": 18, "700 to 1350 nm": 4.7}, "mean_interband_ε2_from_800_to_2500_nm": 38}, "structure": {"cell": {"a": 6.723, "b": 7.018, "c": 11.064, "beta": 101.95}, "sites": [["Ca", "2a", 0, 0, 0], ["Au", "2b", 0, 0.5, 0], ["Au", "4i", 0.3693, 0, 0.5843], ["Au", "8j", 0.1053, 0.2955, 0.7974], ["In", "4i", 0.1387, 0, 0.3579], ["Si", "4i", 0.2763, 0, 0.7886]], "relaxed_in": "r²SCAN", "starting_structure": "a calculated one from the Alexandria database"}, "ground_state": {"method": "r²SCAN", "program": "dft", "energy_above_hull_meV_per_atom": 95, "magnetic_order": "none"}, "notes_on_the_results": {"notes": ["The free electrons' plasma energy is 4.63 eV (5.4 nearly perpendicular to the bc plane, 4.3 along b and 4.1 at 3° from c). The plasmon is given for light polarised in the direction in which the crystal conducts best. With the transitions between bands, the lowest plasmon lies at 10.57 eV, where that polarisation's ε₁ rises through zero and ε₂, with the free electrons' part, is 1.8.", "For light polarised in the direction in which the crystal conducts best, the ε₂ of the transitions between bands is already over 1 at 0.3 eV, the lowest energy that is looked at, so no onset is given. A clear window, in which it stays under 1 just above the plasmon, is looked for only where the plasmon lies under 5 eV.", "At 633 nm, by axis, ε is −19 + 23i at 5° from a, −12 + 16i nearly perpendicular to the ab plane and −2.2 + 19i along b. Depending on the polarisation, the reflectance runs from 55 to 74%, a contrast of 19 points.", "The absorption of a small sphere of it in water has no strong, clear peak between 0.5 and 5 eV, but rises to 92 μm² per μm³ by 5 eV. The sphere's plasmon needs ε₁ near −3.5 and a small ε₂.", "From 1.61 eV to 1.66 eV, ε₁ is negative for one polarisation and positive for another. But to count as hyperbolic it has to be larger in size than ε₂ in both, and no such range is 0.05 eV wide. Within that stretch it comes nearest at 1.64 eV, where ε is −17 + 29i nearly perpendicular to the ab plane and 0.03 + 21i along b."]}, "run_times": {"this_property": ["r²SCAN single point with independent-particle optics (12 atoms, 243 k-points, 169 bands, k·p interpolation between the k-points): 90 s on 16 vCPUs (Intel Xeon)."]}}